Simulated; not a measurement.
{"formula": "Bi2Sb2S3", "space_group": "R-3m", "property": "Seebeck coefficient against doping and temperature", "of": {"carriers": "holes"}, "method": {"name": "Boltzmann equation at a constant relaxation time, on HSE06's bands with spin–orbit coupling, as our own script fitted them to its levels and r²SCAN's", "program": "The DFT code and BoltzTraP2 26.3.1", "known_error": "In our tests on 16 doped crystals with gaps under 1 eV in r²SCAN, it missed 66 measured coefficients by 20 μV/K in the median, and nine in ten by under 70. Our checks add no k-points between the lines that a note describes, so a value can occasionally be off by several times what they show, above all where many bands cross near an edge, as in a supercell."}, "notes": ["The undoped values hang on the gap, and the coefficient above all on the assumption that electrons and holes have the same relaxation time.", "Each mass is that of one parabolic band with as many holes and the same conductivity or Seebeck coefficient. Those are of the holes alone, and count the undoped crystal's own among them.", "The values without an axis are for grains of all orientations side by side.", "While one sign of carrier conducts, the coefficient depends on how the relaxation time changes with energy, and not on its length. The second set of values has scattering in proportion to the density of states, which in doped crystals missed measurements by more, nearly always falling short, and sometimes had the wrong sign.", "The highest power factor is sought among the dopings of 10¹⁷ to 10²¹ per cm³ that give the coefficient the carriers' own sign, and leave the Fermi level within 0.5 eV of the gap.", "Doping only moves the Fermi level in the static crystal's bands, which is crude at 10²¹ per cm³. Phonon drag and polarons are left out, and whether the crystal can be so doped or so heated isn't calculated.", "The remaining notes are on the crystal's structure and ground state.", "The ground state's two gaps alone don't show whether spin–orbit coupling has inverted the bands."], "caution": "Some of these results are doubtful; see the notes after them.", "structure": {"cell": {"a": 4.106, "c": 39.88}, "sites": [["Bi", "6c", 0, 0, 0.2882], ["Sb", "6c", 0, 0, 0.1467], ["S", "3a", 0, 0, 0], ["S", "6c", 0, 0, 0.4135]], "relaxed_in": "r²SCAN+rVV10", "starting_structure": "a calculated one, made by putting other elements into a structure from the Materials Project or the Crystallography Open Database and relaxing it with the learned potential PET-OMat"}, "values": {"net_doping_per_cm3": [1e+18, 1e+19, 1e+20, 1e+21], "seebeck_coefficient_microvolt_per_K": {"300 K": [385, 240, 102, 20], "600 K": [4, 173, 178, 42], "900 K": [-32, 2, 162, 65]}, "seebeck_coefficient_with_scattering_by_density_of_states_microvolt_per_K": {"300 K": [285, 157, 23, 1], "600 K": [-48, 67, 80, 2], "900 K": [-38, -22, 68, 19]}, "seebeck_coefficient_by_axis_microvolt_per_K": {"a": {"300 K": [385, 241, 104, 24], "600 K": [2, 174, 183, 46], "900 K": [-29, 6, 167, 70]}, "c": {"300 K": [385, 236, 94, 3], "600 K": [8, 169, 162, 23], "900 K": [-44, -11, 143, 45]}}, "conductivity_over_relaxation_time_1e18_per_ohm_m_s": {"300 K": [0.19, 1.7, 12, 46], "600 K": [1.4, 1.7, 8.7, 40], "900 K": [4.7, 4.7, 7.5, 35]}, "conductivity_over_relaxation_time_by_axis_1e18_per_ohm_m_s": {"a": {"300 K": [0.22, 1.9, 14, 56], "600 K": [1.6, 1.9, 10, 49], "900 K": [5.5, 5.5, 8.9, 43]}, "c": {"300 K": [0.14, 1.3, 8.8, 24], "600 K": [0.95, 1.2, 6.0, 21], "900 K": [3.1, 3.1, 4.8, 18]}}, "undoped_seebeck_coefficient_microvolt_per_K": {"300 K": -20, "600 K": -21, "900 K": -36}, "undoped_seebeck_coefficient_with_scattering_by_density_of_states_microvolt_per_K": {"300 K": -124, "600 K": -62, "900 K": -39}, "undoped_seebeck_coefficient_by_axis_microvolt_per_K": {"a": {"300 K": -26, "600 K": -22, "900 K": -33}, "c": {"300 K": 0, "600 K": -16, "900 K": -48}}, "undoped_conductivity_over_relaxation_time_1e18_per_ohm_m_s": {"300 K": 0.072, "600 K": 1.4, "900 K": 4.7}, "undoped_conductivity_over_relaxation_time_by_axis_1e18_per_ohm_m_s": {"a": {"300 K": 0.082, "600 K": 1.6, "900 K": 5.5}, "c": {"300 K": 0.052, "600 K": 0.96, "900 K": 3.1}}, "undoped_carriers_of_each_sign_per_cm3": {"300 K": 1.9e+17, "600 K": 6.1e+18, "900 K": 3.1e+19}, "fermi_level_below_the_valence_band_top_eV": {"300 K": [-0.06, 0.0, 0.1, 0.26], "600 K": [-0.11, -0.07, 0.05, 0.25], "900 K": [-0.11, -0.1, -0.01, 0.23]}, "conductivity_mass_in_electron_masses": {"300 K": [0.16, 0.17, 0.23, 0.62], "600 K": [0.27, 0.27, 0.32, 0.71], "900 K": [0.41, 0.41, 0.45, 0.81]}, "seebeck_mass_in_electron_masses": {"300 K": [0.6, 0.62, 0.79, 0.67], "600 K": [0.81, 0.81, 0.88, 0.7], "900 K": [0.89, 0.89, 0.9, 0.75]}, "highest_power_factor_over_relaxation_time_1e10_W_per_m_K2_s": {"300 K": 13, "600 K": 29, "900 K": 32}, "doping_at_that_power_factor_per_cm3": {"300 K": 5e+19, "600 K": 2e+20, "900 K": 3e+20}, "seebeck_coefficient_at_that_power_factor_microvolt_per_K": {"300 K": 130, "600 K": 153, "900 K": 143}, "gap_of_these_bands_eV": 0.2}, "ground_state": {"method": "r²SCAN+rVV10", "program": "dft", "energy_above_hull_meV_per_atom": 36, "magnetic_order": "none"}, "notes_on_the_results": {"notes": ["The bands are r²SCAN's, corrected by a fit to HSE06's own levels at 48 k-points. Near the edges the fit misses a point that is left out of it by about 1 meV, on average.", "The bands have a gap of 0.20 eV. HSE06 was made self-consistent on a thin k-mesh, which can widen a narrow gap by about 0.05 eV.", "The sums count the calculated bands' states within 1.2 eV of the band edges, with BoltzTraP2's limit on the Fermi function's argument (fd._FD_XMAX) set to 60. For the second set, our script finds the mean squared velocity at each energy in bins of 0.005 meV, on up to eight randomly shifted k-meshes.", "BoltzTraP2 interpolated the bands from 3,425 k-points that symmetry leaves distinct, and misses further points near the edges by about 1 meV. The crystal's lattice planes lie up to 13.3 Å apart, so each k-point near a band edge was put on a line of 16 across the zone, at right angles to those planes. As a check, the sums were repeated with lines of half as many, and with a Fourier series that is smoother from one line to the next, and on a coarser mesh of the interpolated bands, each time with other random shifts. That changes the given tables of Seebeck coefficients and conductivities by 1% or less, with a coefficient's size taken as at least 86 μV/K and at most 500.", "If the real crystal has a gap, even HSE06 may leave it too narrow or closed, since the structure was relaxed without one, which can move the bonds that set it.", "The undoped crystal's own electrons and holes change the coefficient by 10 μV/K or more up to 10¹⁸ per cm³ at 300 K, up to 10¹⁹ at 600 K and up to 10²⁰ at 900 K, and the second set's often at heavier doping and lower temperature too. Those values, of which some even have their sign reversed, hang on the gap, and on giving electrons and holes the same relaxation time.", "The remaining notes are on the crystal's structure and ground state.", "The crystal's relaxation moved far from the starting structure.", "The ground state's bands, in r²SCAN+rVV10, touch or overlap only slightly, and that functional can close a real gap."]}, "run_times": {"this_property": ["r²SCAN single point, 2 runs (7 atoms): 3 s (64 k-points) and 8 s (256 k-points) on 4 vCPUs.", "r²SCAN single point with band energies, 5 runs (7 atoms, 128 k-points): from 8 s (bands at 20 k-points) to 16 s (bands at 90 k-points) on 4 vCPUs (AMD EPYC), summing to 57 s.", "r²SCAN single point with band energies (7 atoms, 128 k-points, bands at 443 k-points): 14 s on 16 vCPUs (AMD EPYC).", "r²SCAN+SOC single point with band energies, 23 runs (7 atoms, 98 k-points): from 8 s (bands at 16 k-points) to 84 s (bands at 172 k-points) on 16 vCPUs, summing to 14 min.", "r²SCAN+SOC single point with band energies, 2 runs (7 atoms, 98 k-points): 17 s (bands at 10 k-points) and 18 s (bands at 5 k-points) on 4 vCPUs (AMD EPYC).", "Gaussian-process model of a hybrid's correction to the bands, 3 runs: 2 to 3 s each on 4 vCPUs (AMD EPYC), summing to 7 s.", "HSE06+SOC single point with band energies, 2 runs (7 atoms, 25 k-points, light settings): 1.7 min (bands at 19 k-points) and 1.7 min (bands at 24 k-points) on 16 vCPUs (AMD EPYC).", "BoltzTraP2, band interpolation and Boltzmann transport, 4 runs (7 atoms, 6 bands): from 57 s (1,725 irreducible k-points) to 2.5 min (3,425 irreducible k-points) on 4 vCPUs (AMD EPYC), summing to 7.1 min.", "Together these used 5.3 vCPU-hours."]}}